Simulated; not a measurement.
{"formula": "CdSnSbP", "space_group": "Cc", "property": "point defect", "of": {"defect": "P vacancy"}, "method": {"name": "HSE06 supercell at one k-point, with the atoms held where r²SCAN+rVV10 left them after a search in PBEsol, and corrected for its size", "program": "VASP 6.6.1, with our DFT code for the band gap and the permittivities, and pydefect 0.10.1 for the correction", "known_error": "Seven anion vacancies' levels were 0.5 eV from measured ones on average."}, "notes": ["Charges from +3 to −1 were calculated, in a supercell of 48 atoms whose images lie 11.5 Å apart. There, at one mean-value k-point, away from Γ, VASP relaxed twelve defect structures with PBEsol, and then, with r²SCAN+rVV10, the best at each charge that the defect held. A relaxation stops, often at its first step in the second functional, once it is predicted to gain under 4 meV more in the first or 8 meV in the second, and that gain is counted. One that runs out of steps may have up to 50 meV left. The size correction (after Kumagai and Oba) uses a static permittivity of 13.7 to 14.7 by axis, from our DFT code's perturbation theory with r²SCAN. That functional gives this crystal a direct gap of only 0.31 eV, so the permittivity is a rough one, from a coarse k-mesh that avoids the points of high symmetry."], "caution": "Some of these results are doubtful; see the notes after them.", "values": {"host_band_gap_eV": 0.59}, "structure": {"cell": {"a": 8.801, "b": 8.81, "c": 7.432, "beta": 125.24}, "sites": [["Cd", "4a", 0, 0.1485, 0], ["Sn", "4a", 0.0355, 0.3877, 0.5012], ["Sb", "4a", 0.1457, 0.121, 0.7504], ["P", "4a", 0.1446, 0.3806, 0.251]], "relaxed_in": "r²SCAN+rVV10", "starting_structure": "a calculated one from the Open Quantum Materials Database"}, "ground_state": {"method": "r²SCAN+rVV10", "program": "our DFT code", "energy_above_hull_meV_per_atom": 20, "magnetic_order": "none"}, "notes_on_the_results": {"notes": ["VASP then ran HSE06 on three of the defect's structures and on the perfect cell, with the atoms held. Those are the states that were stable in r²SCAN or might become so, and the hybrid hasn't tested any other charge. The valence-band top is the perfect cell's highest level, moved by r²SCAN's step from its k-point to the true top, and the gap of 0.6 eV is HSE06's by our DFT code. These values leave out spin–orbit coupling, which narrows the ground state's gap by 0.07 eV.", "A carrier is widely spread in the hybrid. In so small a cell its exchange with itself and the size correction then make its level too deep, so that isn't settled. In our tests such acceptors came out 0.15 to 0.35 eV deeper than measured.", "As the Fermi level rises through the gap, the defect's charge seems to go from +1 to 0, then −1. (+1/0) isn't settled, and came out 0.11 eV above the valence-band top and 0.48 eV below the conduction-band bottom. (0/−1) isn't settled, and came out 0.33 eV above the valence-band top and 0.26 eV below the conduction-band bottom.", "Counting from the valence-band top, the study from r²SCAN+rVV10's energies, in the same gap, has (0/−1) at 0.07 eV.", "At a charge of +1, its 2 nearest Sn (at first 2.54 Å away) move about 0.4 Å inwards, and its 2 nearest Cd (at first 2.56 Å away) move about 0.45 Å outwards. At a charge of 0, with one unpaired electron and 56% of the atoms' spin on two Sn, one Sb and one P, its 2 nearest Sn (at first 2.54 Å away) move about 0.45 Å inwards, and its 2 nearest Cd (at first 2.56 Å away) move by 0.3 to 0.5 Å outwards. At a charge of −1, its 2 nearest Sn (at first 2.54 Å away) move about 0.45 Å inwards, and its 2 nearest Cd (at first 2.56 Å away) move by up to 0.5 Å outwards and 0.2 Å inwards.", "At a charge of +1 and 0 a carrier has a wide orbital, which in so small a cell gains up to 0.09 eV too much by exchange with itself, so it may be bound that much less.", "The remaining notes are on the crystal's structure and ground state.", "In r²SCAN+rVV10, a gap as narrow as this crystal's is often half the real one, or less."]}, "run_times": {"this_property": ["Our DFT code, r²SCAN single point, 2 runs (8 atoms): 9 s (36 k-points) and 16 s (180 k-points) on 4 vCPUs (Intel Xeon 6975P-C).", "Our DFT code, r²SCAN single point with band energies, 5 runs (8 atoms): from 8 s (100 k-points, bands at 1 k-point) to 52 s (100 k-points, bands at 177 k-points) on 4 vCPUs, summing to 1.8 min.", "Our DFT code, HSE06 single point with band energies (8 atoms, 75 k-points, bands at 4 k-points): 2.3 min on 16 vCPUs (AMD EPYC).", "Our DFT code, r²SCAN DFPT permittivity and Born charges with their ground state (8 atoms, 32 k-points): 2.9 min on 4 vCPUs (AMD EPYC 9R45).", "Our DFT code, r²SCAN DFPT Γ-point phonons with their ground state (8 atoms, 32 k-points): 21 min on 4 vCPUs (AMD EPYC 9R45).", "pydefect, finite-size charge corrections, 13 runs: 2 to 3 s each on 4 vCPUs, summing to 30 s.", "Its runs, timed or not, include those on the perfect crystal, and the semilocal search for the defect's structures."]}}